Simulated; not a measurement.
{"formula": "Ho2MgSe4", "space_group": "Fd-3m", "property": "band gap under pressure", "method": {"name": "r²SCAN+rVV10, from cells of slightly less and more volume with the shape and atoms relaxed, at 0 K", "program": "our DFT code", "known_error": "In our tests of r²SCAN on nine mostly stiff crystals without moments, the gap's dE/d ln V was on average 1.0 eV from the measured one and its dE/dP 7 meV per GPa, though a soft crystal's error per GPa can be many times that; none of those tests used our PAW files with 4f in the core."}, "notes": ["With 4f held in the core, the band edges are those of the other electrons, and the real crystal may have a 4f level between them.", "The remaining notes are on the crystal's structure and ground state.", "Ho is calculated as trivalent, with its 4f electrons held in the core, so their moment and levels are left out. Its PAW file is pslibrary's, regenerated with an added f projector that was set by agreement with VASP.", "The gap in r²SCAN+rVV10 is typically 20 to 30% too narrow, by our tests."], "caution": "The crystal's structure or ground state is in some doubt; see the notes after the results.", "structure": {"origin_choice": 2, "cell": {"a": 11.526}, "sites": [["Ho", "16c", 0, 0, 0], ["Mg", "8b", 0.375, 0.375, 0.375], ["Se", "32e", 0.2455, 0.2455, 0.2455]], "relaxed_in": "r²SCAN+rVV10", "starting_structure": "a calculated one from the Materials Project"}, "values": {"gap_slope_with_pressure_meV_per_GPa": -26.5, "gap_slope_with_log_volume_eV": 1.58, "least_direct_gap_slope_with_log_volume_eV": 1.58, "hydrostatic_bulk_modulus_GPa": 59.9}, "ground_state": {"method": "r²SCAN+rVV10", "program": "our DFT code", "energy_above_hull_meV_per_atom": 6, "band_gap_eV": 1.76, "magnetic_order_without_4f_moments": "none"}, "notes_on_the_results": {"notes": ["With 2% less and more volume (steps of 0.02 in ln V), and the shape and atoms relaxed, the pressure changes by +1.25 and −1.15 GPa, which is a bulk modulus of 59.9 GPa.", "The r²SCAN+rVV10 gap changes by −33 meV when squeezed and by +30 meV when stretched, so dE/d ln V is 1.58 eV and dE/dP is −26.5 meV per GPa.", "The gap stays direct, so the least direct gap has nearly the same slope.", "The remaining notes are on the crystal's structure and ground state.", "Learned potentials relaxed some other structures of this formula and put them higher, and DFT didn't calculate them, so one may still be lower."]}, "run_times": {"this_property": ["Our DFT code, r²SCAN+rVV10 relaxation in a fixed cell, 3 runs (14 atoms, 5×5×5 k-mesh): from 9 s (1 step) to 13 s (3 steps) on 16 vCPUs (AMD EPYC), summing to 35 s.", "Our DFT code, r²SCAN+rVV10 single point with band energies, 3 runs (14 atoms, 3×3×3 k-mesh, bands at 8 k-points): 7 to 8 s each on 4 vCPUs (AMD EPYC), summing to 23 s.", "Together these used 11 vCPU-minutes."]}}